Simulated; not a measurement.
{"formula": "CaBi2RhO6", "space_group": "P2_1/c", "property": "band gap", "method": {"name": "HSE06, without phonons or spin–orbit coupling", "program": "dft", "known_error": "In our one test on a magnet of a 4d or 5d metal HSE06's gap was about 2 eV wider than the measured one, and in 44 magnetic insulators of 3d metals it missed by 0.7 eV on average."}, "notes": ["The least direct gap is taken within one spin.", "Spin–orbit coupling, which is left out, may narrow or close this gap.", "In our tests on 266 insulators with bismuth, it took 0.45 eV off the gap in the median, and up to 1.7.", "HSE06's band edges were sought on its k-mesh, at points where the ground state's bands lie at or near their edges, and where its own levels pointed to a narrower gap. So a place that symmetry doesn't fix is usually taken from those bands, and is only rough.", "HSE06 with spin–orbit coupling isn't set up here for magnets.", "An atomic sphere holds only a third to three quarters of a 4d or 5d ion's spin.", "Coordinates of k are in the reciprocal axes of the conventional cell.", "The remaining notes are on the crystal's structure and ground state.", "Without a U, r²SCAN can turn an insulating oxide or halide with moments into a metal.", "The magnetic orders were compared without spin–orbit coupling, which is strong on Rh, and can change which is lowest.", "r²SCAN can give a metal moments that are too large, or that the real one lacks, and can choose the wrong order."], "caution": "Some of these results are doubtful; see the notes after them.", "values": {"band_gap_eV": 0.86, "gap_type": "indirect, but nearly direct", "valence_top_at": "near k = (0, 0.11, 0)", "conduction_bottom_at": "Γ", "least_direct_gap_eV": 0.88, "least_direct_gap_at": "Γ", "band_gap_with_spin_orbit_eV": null, "sizes_of_the_largest_moments_within_atomic_spheres_μB": {"Rh": 0.56, "O": 0.1}}, "structure": {"cell": {"a": 5.494, "b": 6.149, "c": 9.741, "beta": 123.62}, "sites": [["Ca", "2a", 0, 0, 0], ["Bi", "4e", 0.2284, 0.0632, 0.7204], ["Rh", "2d", 0.5, 0, 0.5], ["O", "4e", 0.159, 0.07, 0.2719], ["O", "4e", 0.1992, 0.6607, 0.0207], ["O", "4e", 0.3921, 0.2444, 0.0805]], "relaxed_in": "r²SCAN", "starting_structure": "a calculated one from the Alexandria database"}, "ground_state": {"method": "r²SCAN", "program": "dft", "energy_above_hull_meV_per_atom": 40, "band_gap_eV": 0.0, "band_gap_with_spin_orbit_eV": 0.0, "magnetic_order": "ferromagnetic"}, "notes_on_the_results": {"notes": ["At their nearest, the two edges' k-points lie 0.11 Å⁻¹ apart.", "Both edges belong to the minority spin.", "HSE06 can hold up moments and open a false gap in a compound of a 4d or 5d metal that is really a metal, as many ruthenates and molybdates are.", "The structure was relaxed as a metal's, since r²SCAN leaves it no gap."]}, "run_times": {"this_property": ["HSE06 single point with band energies, 2 runs (20 atoms, 60 k-points, spin-polarised): 2.2 min (bands at 5 k-points) and 4.3 min (bands at 13 k-points) on 16 vCPUs (AMD EPYC).", "PBEsol+U single point, 6 runs (20 atoms, 12 k-points, spin-polarised): 13 to 18 s each on 4 vCPUs (AMD EPYC), summing to 99 s.", "PBEsol+U search for the lowest filling of the orbitals (20 atoms, 12 k-points, spin-polarised, light settings): 2.2 min on 4 vCPUs (AMD EPYC).", "HSE06 single point with band energies (20 atoms, 60 k-points, bands at 13 k-points, spin-polarised): 15 min on 16 vCPUs (AMD EPYC).", "Together these used 6.1 vCPU-hours."]}}